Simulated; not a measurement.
{"formula": "Ti2RuPd", "space_group": "P4/mmm", "property": "Mössbauer parameters", "of": {"nucleus": "99Ru"}, "method": {"name": "r²SCAN", "program": "dft", "known_error": "In our tests its isomer shifts missed 11 measured ones by 0.06 mm/s on average, of a range of 1.9."}, "notes": ["The parameters are for atoms at rest. Velocities are for the γ ray of 89.4 keV. The coupling is eQVzz, for the excited level's tabulated quadrupole moment Q of +231 mb (Stone, IAEA, INDC(NDS)-0833, 2021).", "The isomer shift is against Ru metal, from the density at the nucleus by a straight line that is fitted to the measured shifts of 11 sites. Four of those are complex ions, which we calculated in salts of our own choice. We haven't compared this nucleus's calculated couplings with measured ones."], "values": {"sites": {"Ru": {"isomer_shift_mm_per_s": 0.08, "quadrupole_coupling_mm_per_s": 0.26, "Vzz_1e21_V_per_m2": 3.3, "asymmetry": 0, "Vzz_axis": "along c"}}}, "structure": {"cell": {"a": 3.084, "c": 6.315}, "sites": [["Ti", "2g", 0, 0, 0.2375], ["Ru", "1c", 0.5, 0.5, 0], ["Pd", "1d", 0.5, 0.5, 0.5]], "relaxed_in": "r²SCAN", "starting_structure": "a calculated one from the Alexandria database"}, "ground_state": {"method": "r²SCAN", "program": "dft", "energy_above_hull_meV_per_atom": 62, "magnetic_order": "none"}, "notes_on_the_results": {"notes": ["By Löwdin's projections, Ru's d orbitals hold 7.45 electrons, and dxy + dx²−y² − (dxz + dyz)/2 − dz² is −0.05, with z along the axis of Vzz. These counts move charge from anions to cations, so they compare only between sites with like neighbours, and to about 0.03 electron. A positive imbalance makes Vzz more positive, but uneven p orbitals, which aren't counted, often outweigh it."]}, "run_times": {"this_property": ["r²SCAN single point with electric field gradients (4 atoms, 16,224 k-points): 16 s on 16 vCPUs (AMD EPYC).", "r²SCAN single point with electric field gradients (4 atoms, 6,084 k-points): 23 s on 4 vCPUs (AMD EPYC).", "r²SCAN single point (4 atoms, 3,388 k-points): 20 s on 4 vCPUs (AMD EPYC).", "Together these used 7.1 vCPU-minutes."]}}